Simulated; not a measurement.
{"formula": "La3Co2Ga2", "space_group": "Immm", "property": "altermagnetism and spin splitting", "method": {"name": "r²SCAN", "program": "dft", "known_error": "Its classing of a given order agreed with a second analysis for all 137 antiferromagnets in our tests, so it is as sure as the calculated order and structure."}, "notes": ["The remaining notes are on the crystal's structure and ground state.", "r²SCAN puts the magnetic metals Cr, Fe and Co too low in energy beside many of their compounds, so one that has been made can seem unstable, most of all where that element is among its competing phases.", "r²SCAN can give a metal moments that are too large, or that the real one lacks, and can choose the wrong order."], "caution": "The crystal's structure or ground state is in some doubt; see the notes after the results.", "values": {"is_altermagnet": false, "largest_spin_moment_within_a_sphere_μB": 1.37}, "structure": {"cell": {"a": 4.374, "b": 4.375, "c": 17.623}, "sites": [["La", "2a", 0, 0, 0], ["La", "4j", 0.5, 0, 0.3226], ["Co", "4i", 0, 0, 0.4364], ["Ga", "4j", 0.5, 0, 0.1307]], "relaxed_in": "r²SCAN", "starting_structure": "a calculated one from the Alexandria database"}, "ground_state": {"method": "r²SCAN", "program": "dft", "energy_above_hull_meV_per_atom": 90, "magnetic_order": "antiferromagnetic"}, "notes_on_the_results": {"notes": ["In the calculated order, spins are parallel out to 2.24 Å, and opposed in half of the Co–Co pairs at 4.37 Å and in half at 4.92 Å. The real crystal's pattern can be another.", "It isn't an altermagnet, since a translation takes one spin's atoms to the other's, which makes the two spins' bands the same at every k-point. None of the orders that were searched is one.", "The remaining notes are on the crystal's structure and ground state.", "In its magnetic order, a distortion strains the crystal by up to 0.2%, which is averaged out in the structure that is given."]}}